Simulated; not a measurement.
{"formula": "PbAs2O6", "space_group": "P-31m", "property": "point defect", "of": {"defect": "As vacancy"}, "method": {"name": "r²SCAN supercell at one k-point, searched from several starting structures in PBEsol, corrected for its size, and set against HSE06's band edges", "program": "VASP 6.6.1, with our DFT code for the band edges and the permittivity, and pydefect 0.10.1 for the correction", "known_error": "This sort of defect wasn't checked systematically, but donors' levels deeper than 0.1 eV were 0.4 eV from measured ones on average, and anion vacancies' 0.6 eV, and localised holes were up to 0.8 eV too deep; formation energies were 0.5 eV off for Schottky and Frenkel pairs, nearly all in halides, and a like calculation of neutral oxygen vacancies was 0.8 eV off."}, "notes": ["Charges from +3 to −5 were calculated, in a supercell of 72 atoms whose images lie 9.8 Å apart. There, at one mean-value k-point, away from Γ, VASP relaxed 66 defect structures with PBEsol, and then, with r²SCAN, the best at each charge that the defect held. A relaxation stops, often at its first step in the second functional, once it is predicted to gain under 4 meV more in the first or 8 meV in the second, and that gain is counted. One that runs out of steps may have up to 50 meV left. The size correction (after Kumagai and Oba) uses a static permittivity of 15 to 26 by axis.", "The remaining notes are on the crystal's structure and ground state.", "The gap in r²SCAN is typically 20 to 30% too narrow, by our tests.", "With spin–orbit coupling a gap in r²SCAN is usually too narrow, so it needn't be nearer the real one than the gap without."], "caution": "Some of these results are doubtful; see the notes after them.", "structure": {"cell": {"a": 4.889, "c": 5.528}, "sites": [["Pb", "1a", 0, 0, 0], ["As", "2d", "1/3", "2/3", 0.5], ["O", "6k", 0.3841, 0, 0.3127]], "relaxed_in": "r²SCAN", "starting_structure": "a calculated one from the Materials Project"}, "values": {"host_band_gap_eV": 3.86, "stable_charges": [1, 0, -1, -2, -3, -4, -5], "transition_levels": [{"charges": "+1/0", "above_valence_band_eV": 0.18, "below_conduction_band_eV": 3.67}, {"charges": "0/-1", "above_valence_band_eV": 0.86, "below_conduction_band_eV": 3.0}, {"charges": "-1/-2", "above_valence_band_eV": 1.41, "below_conduction_band_eV": 2.45}, {"charges": "-2/-3", "above_valence_band_eV": 1.42, "below_conduction_band_eV": 2.44}, {"charges": "-3/-4", "above_valence_band_eV": null, "below_conduction_band_eV": null}, {"charges": "-4/-5", "above_valence_band_eV": 2.06, "below_conduction_band_eV": 1.8, "kind": "hole localised at the defect"}], "formation_energy_with_fermi_level_at_valence_band_top_eV": {"+1": 7.47, "0": 7.66, "-1": 8.51, "-2": 9.92, "-3": 11.34, "-4": 12.77, "-5": 14.83}, "formation_energy_with_fermi_level_in_mid_gap_eV": 5.05, "growth_for_these_energies": {"favours_the_defect": "most", "chemical_potentials_from_elements_at_0_K_eV": {"As": -1.93}, "in_equilibrium_with": ["O₂ gas at 1000 K and 1 bar", "solid Pb₃(AsO₄)₂ from the Materials Project"]}, "opposite_growth": {"chemical_potentials_from_elements_at_0_K_eV": {"As": -0.88}, "in_equilibrium_with": ["solid Pb₃(AsO₄)₂ from the Materials Project", "solid As₂O₃ from the Materials Project"], "adds_to_formation_energy_eV": 1.05}, "unpaired_electrons": {"+1": 0, "0": 1, "-1": 0, "-2": 1, "-3": 0, "-4": 1, "-5": 0}, "capture_of_a_carrier": {"charge_before": -4, "captures": "electron", "zero_phonon_line_eV": 1.8, "relaxation_energy_eV": 1.23, "mean_phonon_energy_meV": 52, "huang_rhys_factor": null, "classical_barrier_to_nonradiative_capture_eV": 0.07, "emission_peak_if_radiative_eV": null, "emission_width_at_300_K_eV": null}}, "ground_state": {"method": "r²SCAN", "program": "our DFT code", "energy_above_hull_meV_per_atom": 0, "magnetic_order": "none"}, "notes_on_the_results": {"notes": ["Aligned by the mean electrostatic potential, HSE06's valence-band top lies 0.49 eV below r²SCAN's, and its conduction-band bottom 0.39 eV above r²SCAN's, whose gap is 2.99 eV with the supercell's settings. These values leave out spin–orbit coupling, which narrows the ground state's gap by 0.17 eV. Unless it is said below, a deep level stays put while those edges move, so its depth changes by that edge's shift.", "The level (−3/−4) isn't settled, since if the localised hole comes out too deep, it comes out too near the valence band. The crossing (−3/−5) doesn't depend on that, and lies 1.74 eV above the valence-band top. At the level (−4/−5) the hole is localised on a single O (one with 1 As and 1 Pb neighbours). Its energy is taken from the orbital that it empties, in the distorted cell with that orbital filled, since r²SCAN would spread it out, and moves with the valence-band top from r²SCAN to HSE06.", "At a charge of −5, its 6 nearest O (at first 1.84 Å away) move about 0.2 Å outwards. At a charge of −3, its 6 nearest O (at first 1.84 Å away) move by up to 0.6 Å outwards and 0.3 Å inwards, and two O have formed a bond of 1.49 Å. At a charge of −2, with one unpaired electron and 89% of the atoms' spin on two O, its 6 nearest O (at first 1.84 Å away) move by up to 0.6 Å outwards and 0.3 Å inwards, and two O have formed a bond of 1.33 Å. At a charge of −1, one O atom nearby moves 1.5 Å, and then has 2 O at 1.43 to 1.49 Å. At a charge of 0, with one unpaired electron and 78% of the atoms' spin on two O, one O atom nearby moves 2.2 Å, into the empty site, and then has 2 O at 1.40 to 1.45 Å. At a charge of −4 the defect has the localised hole. 70% of its orbital is on one O, with 16% on another O nearby. The first O's bond to As, of 1.71 Å, lengthens by 0.07 Å, and its bond to Pb, of 2.22 Å, lengthens by 0.19 Å. The angle between those two bonds opens from 136° to 146°. Farther out, two O at 2.85 to 4.04 Å move most, by 0.30 to 0.35 Å.", "At a charge of −4 the defect can capture an electron from the conduction-band bottom, which frees 1.80 eV. The atoms then move, by 6.6 amu^½ Å in mass-weighted distance, and give 1.23 eV to phonons, so the emission peaks at 0.57 eV. Of that relaxation, 0.37 eV is the correction for the cell's size, mostly for the ions' polarisation beyond it. The motion and its forces are only those within the cell. By the forces that set off that motion, the phonons' mean energy is 52 meV, and so the Huang–Rhys factor is 24. That makes the band 0.60 eV wide at half its height in the cold, and 0.68 eV at 300 K. The two states' parabolas cross 0.07 eV up, which is the classical barrier to capture without light. Any error in HSE06's gap passes into these energies. Stiff modes rule the phonons' mean energy, and far softer ones the atoms' motion, so that Huang–Rhys factor can't be trusted. By these energies so much of what the capture frees goes to phonons that it would hardly give light, so its peak and width are only for information. The electron is taken from its band's edge, though by this method it first traps itself in this crystal, by 0.31 eV, which would lower the zero-phonon line by as much. In our tests in GaN, this method's emission peaks were 0.15 to 0.9 eV too low.", "At a charge of +2 at least one starting structure didn't settle, or rearranged the whole cell, and is left out. At a charge of −3 or above, the vacancy's holes can bond the anions around it in many ways. So further starting structures brought those anions together, or moved one towards the empty site. The most promising new structures, if any, were also relaxed in r²SCAN, and count where it finds them clearly lower. A still lower one isn't ruled out. At a charge of −5 the correction for the cell's size is 3.5 eV. It takes the charge as a point, and hasn't been tested here at so high a charge, so what rests on that state is less sure than usual.", "These numbers aren't settled, and are only for information. Counted from the valence-band top, the runs put the level (−3/−4) at 1.43 eV.", "O₂ is taken as no richer than at 1000 K and 1 bar, and all else is at 0 K. With the Fermi level less than 0.89 eV below the conduction-band bottom its energy is below zero, so it would form until it had pushed the Fermi level back.", "The size correction reaches 3.5 eV, so the energy at a charge of −5 is less sure. The level (+1/0) lies inside r²SCAN's own valence band, and would leave the gap if it moved with that edge to HSE06's. The charges −2 and −3 are stable by 0.01 eV at most, which is within this method's error, so they may not all be stable. Its structure at a charge of +1 isn't described here, and may differ by bonds that are broken or made. Only the nearest neighbours are listed, so longer bonds may be left out. In such a compound of Pb, HSE06's gap may be too wide as well as too narrow, and the levels' depths err with it. The edges' error also passes into the formation energies of charged states, and of those with a shallow or localised carrier."]}, "run_times": {"this_property": ["Our DFT code, r²SCAN single point (9 atoms, 81 k-points): 6 s on 4 vCPUs (Intel Xeon).", "Our DFT code, HSE06 single point with band energies (9 atoms, 4×4×4 k-mesh, bands at 1 k-point): 9 s on 16 vCPUs (Intel Xeon).", "Our DFT code, r²SCAN single point with band energies (9 atoms, 6×6×6 k-mesh, bands at 4 k-points): 6 s on 4 vCPUs (Intel Xeon).", "Our DFT code, r²SCAN DFPT Γ-point phonons, permittivity and Born charges with their ground state (9 atoms, 81 k-points, further k-points of its own for the field's response): 8 s on 16 vCPUs (AMD EPYC).", "pydefect, finite-size charge corrections, 84 runs: 2 to 4 s each on 4 vCPUs, summing to 3.5 min.", "Its runs, timed or not, include those on the perfect crystal, and any on an element, but not those behind its hull of competing phases."]}}